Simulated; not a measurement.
{"material": "amorphous Si₀.₇Hf₀.₃O₂ on 4H-SiC", "family": "amorphous insulators on GaN and silicon carbide", "design": {"channel": "4H-SiC", "host": "Si", "guest": "Hf", "share": 0.3, "nitrogen": 0}, "what": "one cell of amorphous Si₀.₇Hf₀.₃O₂", "formula": "Hf11O74Si26", "method": "Quenched from the melt with the learned potential PET-MAD, which also gave the vibrations, and relaxed with its cell in r²SCAN (our DFT code). The gap with vibrations is from one snapshot, so its difference from the gap at rest is noisy. A gap is at Γ. It passes over one filled level for every 20 anions, and up to as many empty ones that are spread over fewer than ten atoms. The optical permittivity is from r²SCAN in VASP.", "check_against_measurements": {"summary": "Barriers for holes were compared with 18 photoemission values from three groups, mostly of simple oxides on GaN. A change of insulator within one group's values was 0.63 eV off, against 1.03 eV for predicting no change, but among the metal oxides alone it was hardly better than predicting no change. Barriers for electrons failed the same check (1.6 eV off, no better than no change), and oxynitrides, the interface's own dipole and the other properties are unchecked.", "properties": {"barrier for holes": {"bar": "missed, with an error in a change of 0.63 eV, where 0.5 was allowed and predicting no change gives 1.03", "least_change_taken_as_resolved": "0.65 eV"}}, "failed": {"barrier for electrons": "an error in a change of 1.63 eV, against a bar of 0.50 and 1.60 for predicting no change"}}, "known_limit": "Against 12 measured cases on GaN and SiC, ten of this method's conduction edges were within about 0.8 eV, as often high as low. MgO's was about 3 eV too low, and that of an oxide of Al and Ti 1.5 eV too high. So a change in the barrier for electrons between insulators was no better than predicting none.", "caveats": ["By our own rule, a cell is partly crystallised if its cations' strongest Bragg peak is over half a perfect crystal's. Glassy ones have 0.15 to 0.4 of it, and some lie between.", "The hybrid's gaps of these glasses can miss those of real films by about 2 eV either way. Silica's is 9.9 eV against a measured 8.9 (Afanas'ev and Stesmans, 2000), and MgO's barriers on GaN are 2.3 eV for holes and 0.1 for electrons, against a measured 1.2 and 2.8 (Supardan and colleagues, 2019)."], "quench_ps": 13.8, "partly_crystallised": false, "density_g_cm3": 3.914, "optical_permittivity_zz": 2.563, "gap_ev": {"r2scan": 5.406, "hse06": 6.572, "dielectric_dependent_pbe0": 8.76, "dielectric_dependent_pbe0_with_vibrations": 8.235}, "cations": {"Hf": {"anions_around": 5.364, "median_bond_angstrom": 2.063}, "Si": {"anions_around": 4.0, "median_bond_angstrom": 1.621}}, "largest_force_left_ev_angstrom": 0.02, "structure_from_learned_potential": {"lattice_angstrom": [[11.865, 0.0, 0.0], [0.0, 11.865, 0.0], [0.0, 0.0, 11.865]], "sites_fractional": [["O", 0.6173, 0.6452, 0.8195], ["Hf", 0.7014, 0.5343, 0.3818], ["O", 0.898, 0.8904, 0.2801], ["O", 0.3797, 0.8886, 0.056], ["Hf", 0.878, 0.6992, 0.9406], ["O", 0.6672, 0.4372, 0.9064], ["Hf", 0.377, 0.1035, 0.3406], ["O", 0.5494, 0.8498, 0.8407], ["O", 0.1396, 0.8946, 0.3411], ["Si", 0.2104, 0.1859, 0.6751], ["O", 0.8838, 0.2556, 0.3029], ["O", 0.5977, 0.2546, 0.8052], ["O", 0.4727, 0.1676, 0.21], ["Si", 0.2181, 0.2219, 0.0922], ["O", 0.9712, 0.3466, 0.9865], ["O", 0.5774, 0.2709, 0.0346], ["O", 0.4198, 0.0293, 0.8982], ["Si", 0.7941, 0.1988, 0.2175], ["Hf", 0.1702, 0.7374, 0.3155], ["O", 0.3108, 0.2471, 0.7397], ["O", 0.5948, 0.4479, 0.4735], ["Hf", 0.9381, 0.8414, 0.712], ["Si", 0.9112, 0.5614, 0.6951], ["O", 0.7803, 0.7984, 0.824], ["Si", 0.7602, 0.5862, 0.144], ["O", 0.5212, 0.8127, 0.4614], ["O", 0.0311, 0.7113, 0.2344], ["O", 0.2752, 0.3065, 0.182], ["Hf", 0.0534, 0.9332, 0.9678], ["Si", 0.9651, 0.4625, 0.0624], ["O", 0.6935, 0.883, 0.3436], ["O", 0.6775, 0.2691, 0.2253], ["O", 0.1932, 0.2465, 0.5526], ["O", 0.3011, 0.7407, 0.2125], ["O", 0.3007, 0.4665, 0.3433], ["Si", 0.6797, 0.1575, 0.7559], ["O", 0.2342, 0.5038, 0.8243], ["Si", 0.7964, 0.9685, 0.3289], ["O", 0.0686, 0.8322, 0.6142], ["Si", 0.3237, 0.9825, 0.6081], ["O", 0.6574, 0.5475, 0.2224], ["Si", 0.382, 0.8464, 0.1848], ["Si", 0.3231, 0.9938, 0.9879], ["O", 0.9762, 0.5746, 0.9896], ["O", 0.0859, 0.2284, 0.7292], ["O", 0.0304, 0.5586, 0.7626], ["O", 0.8197, 0.6871, 0.2189], ["Si", 0.3586, 0.3626, 0.2735], ["Si", 0.5576, 0.8882, 0.3526], ["O", 0.1609, 0.455, 0.6196], ["O", 0.2038, 0.1113, 0.293], ["O", 0.6174, 0.4683, 0.6912], ["O", 0.5055, 0.8303, 0.2382], ["Si", 0.1788, 0.9871, 0.2475], ["O", 0.6917, 0.6722, 0.4674], ["O", 0.4063, 0.4316, 0.5898], ["O", 0.813, 0.5497, 0.794], ["O", 0.855, 0.1997, 0.0951], ["O", 0.3437, 0.0565, 0.4986], ["O", 0.8581, 0.4896, 0.3808], ["O", 0.2087, 0.6712, 0.6856], ["O", 0.0761, 0.3745, 0.4288], ["O", 0.9949, 0.1161, 0.947], ["Si", 0.1833, 0.7643, 0.5884], ["O", 0.9208, 0.19, 0.5891], ["O", 0.2106, 0.9444, 0.9275], ["Si", 0.551, 0.2691, 0.1702], ["Si", 0.5912, 0.7277, 0.5407], ["Si", 0.9766, 0.2185, 0.0382], ["O", 0.3637, 0.2765, 0.386], ["O", 0.8437, 0.4732, 0.1333], ["O", 0.6443, 0.7914, 0.6494], ["O", 0.0036, 0.7893, 0.8661], ["O", 0.286, 0.1046, 0.0625], ["O", 0.517, 0.0138, 0.3655], ["Hf", 0.0272, 0.3309, 0.582], ["Si", 0.6758, 0.5241, 0.8021], ["Si", 0.5027, 0.9737, 0.8046], ["Si", 0.5302, 0.4909, 0.5856], ["O", 0.7431, 0.6416, 0.0224], ["O", 0.1787, 0.6907, 0.4729], ["O", 0.5078, 0.6266, 0.5815], ["O", 0.3209, 0.9546, 0.2477], ["O", 0.0165, 0.9756, 0.8013], ["O", 0.8027, 0.1735, 0.8131], ["O", 0.4551, 0.3938, 0.9036], ["O", 0.8956, 0.6864, 0.6473], ["O", 0.222, 0.0514, 0.6762], ["O", 0.6194, 0.0419, 0.7915], ["Si", 0.1602, 0.5507, 0.7226], ["Hf", 0.3046, 0.3609, 0.8582], ["Hf", 0.2774, 0.3901, 0.494], ["Si", 0.8212, 0.0926, 0.5687], ["O", 0.2845, 0.8547, 0.5834], ["O", 0.7691, 0.0673, 0.2407], ["O", 0.9141, 0.4476, 0.6193], ["O", 0.1097, 0.9606, 0.132], ["O", 0.4812, 0.3818, 0.2156], ["O", 0.7047, 0.148, 0.6178], ["Si", 0.6484, 0.7738, 0.7854], ["Hf", 0.9675, 0.3975, 0.305], ["O", 0.9252, 0.8163, 0.0654], ["O", 0.0498, 0.4485, 0.1686], ["Hf", 0.9539, 0.1223, 0.7717], ["O", 0.2183, 0.2907, 0.9747], ["Si", 0.9186, 0.78, 0.2016], ["Si", 0.5765, 0.3349, 0.9148], ["O", 0.0839, 0.2072, 0.1226], ["O", 0.4346, 0.9733, 0.6872], ["O", 0.8223, 0.0344, 0.4474], ["O", 0.8656, 0.999, 0.661]]}, "structure_after_r2scan": {"lattice_angstrom": [[11.703, 0.108, 0.053], [0.108, 11.78, -0.296], [0.053, -0.296, 11.943]], "sites_fractional": [["O", 0.6104, 0.6502, 0.814], ["Hf", 0.6998, 0.5267, 0.3704], ["O", 0.9073, 0.8896, 0.2803], ["O", 0.3921, 0.8918, 0.0505], ["Hf", 0.8762, 0.6955, 0.9367], ["O", 0.6579, 0.4488, 0.9067], ["Hf", 0.3784, 0.1038, 0.3406], ["O", 0.5448, 0.8553, 0.8357], ["O", 0.1489, 0.8897, 0.3372], ["Si", 0.2182, 0.1922, 0.6799], ["O", 0.8873, 0.2452, 0.3104], ["O", 0.5978, 0.259, 0.8138], ["O", 0.474, 0.1682, 0.2078], ["Si", 0.2128, 0.2242, 0.0925], ["O", 0.9589, 0.3377, 0.986], ["O", 0.5881, 0.2791, 0.0416], ["O", 0.4152, 0.0355, 0.8942], ["Si", 0.7931, 0.1926, 0.2259], ["Hf", 0.1819, 0.7309, 0.3085], ["O", 0.3165, 0.2562, 0.7481], ["O", 0.5963, 0.445, 0.4673], ["Hf", 0.9359, 0.8384, 0.7114], ["Si", 0.9067, 0.5605, 0.6933], ["O", 0.7782, 0.7994, 0.8225], ["Si", 0.7495, 0.5976, 0.1379], ["O", 0.5237, 0.8129, 0.4572], ["O", 0.0425, 0.7077, 0.2269], ["O", 0.2706, 0.3089, 0.1845], ["Hf", 0.0542, 0.9284, 0.9673], ["Si", 0.9472, 0.4591, 0.0604], ["O", 0.6997, 0.8765, 0.3444], ["O", 0.6775, 0.2707, 0.2369], ["O", 0.2027, 0.2474, 0.5587], ["O", 0.3086, 0.7404, 0.1984], ["O", 0.2948, 0.472, 0.347], ["Si", 0.6829, 0.1599, 0.7628], ["O", 0.2303, 0.5137, 0.83], ["Si", 0.8, 0.9649, 0.331], ["O", 0.0655, 0.8259, 0.6085], ["Si", 0.3277, 0.9821, 0.6045], ["O", 0.6468, 0.5668, 0.2206], ["Si", 0.3898, 0.846, 0.1758], ["Si", 0.3253, 0.9922, 0.9858], ["O", 0.9688, 0.5679, 0.9889], ["O", 0.0897, 0.2333, 0.7341], ["O", 0.024, 0.5663, 0.7656], ["O", 0.8271, 0.6863, 0.2142], ["Si", 0.3555, 0.3649, 0.2763], ["Si", 0.562, 0.8855, 0.3502], ["O", 0.1568, 0.4551, 0.6265], ["O", 0.2012, 0.1109, 0.2989], ["O", 0.6138, 0.4665, 0.6874], ["O", 0.5122, 0.8279, 0.2332], ["Si", 0.1795, 0.9852, 0.2476], ["O", 0.6947, 0.6653, 0.4623], ["O", 0.4045, 0.4369, 0.5865], ["O", 0.8082, 0.5506, 0.7932], ["O", 0.85, 0.1926, 0.1018], ["O", 0.343, 0.0494, 0.4935], ["O", 0.8604, 0.4808, 0.3704], ["O", 0.2076, 0.6711, 0.6821], ["O", 0.0836, 0.3683, 0.4345], ["O", 0.9969, 0.1101, 0.9506], ["Si", 0.1861, 0.7609, 0.5843], ["O", 0.9265, 0.1841, 0.5948], ["O", 0.2141, 0.9349, 0.9277], ["Si", 0.5531, 0.2703, 0.1742], ["Si", 0.5928, 0.7276, 0.5357], ["Si", 0.9705, 0.2147, 0.0422], ["O", 0.3611, 0.2797, 0.3845], ["O", 0.8181, 0.4747, 0.1139], ["O", 0.6461, 0.7924, 0.6459], ["O", 0.0006, 0.7866, 0.8633], ["O", 0.2818, 0.1047, 0.0628], ["O", 0.5222, 0.0145, 0.3627], ["Hf", 0.0304, 0.3244, 0.5857], ["Si", 0.6688, 0.5262, 0.7996], ["Si", 0.503, 0.9799, 0.8003], ["Si", 0.5305, 0.4922, 0.5805], ["O", 0.7352, 0.6597, 0.0218], ["O", 0.1892, 0.6871, 0.4658], ["O", 0.5085, 0.6293, 0.5771], ["O", 0.3252, 0.9564, 0.2414], ["O", 0.0208, 0.9705, 0.8009], ["O", 0.8079, 0.1744, 0.8185], ["O", 0.4475, 0.3945, 0.9253], ["O", 0.8895, 0.6819, 0.643], ["O", 0.2283, 0.0566, 0.6783], ["O", 0.6229, 0.0447, 0.7952], ["Si", 0.1571, 0.5564, 0.7276], ["Hf", 0.2977, 0.3698, 0.8707], ["Hf", 0.2718, 0.3963, 0.495], ["Si", 0.824, 0.09, 0.5739], ["O", 0.2868, 0.8527, 0.5866], ["O", 0.7657, 0.0621, 0.2468], ["O", 0.9125, 0.4424, 0.6187], ["O", 0.1102, 0.9593, 0.1326], ["O", 0.4799, 0.3851, 0.2211], ["O", 0.7064, 0.1497, 0.6252], ["Si", 0.6466, 0.7762, 0.7809], ["Hf", 0.9779, 0.3828, 0.3079], ["O", 0.931, 0.813, 0.0644], ["O", 0.0294, 0.4471, 0.168], ["Hf", 0.9616, 0.1201, 0.7746], ["O", 0.2094, 0.2918, 0.9781], ["Si", 0.9274, 0.7769, 0.1974], ["Si", 0.5752, 0.3419, 0.9251], ["O", 0.0775, 0.2122, 0.1288], ["O", 0.4424, 0.9799, 0.6799], ["O", 0.8247, 0.0322, 0.4507], ["O", 0.8675, 0.9967, 0.6629]]}, "run_times": ["r²SCAN and HSE06 on the channel's crystal in our DFT code (8 atoms): 8 s on 16 vCPUs (Intel Xeon).", "melt, quench and vibrations of the glass with PET-MAD, 6 runs (111 atoms): 2,100 to 2,562 s each on 4 vCPUs (AMD EPYC).", "r²SCAN relaxation of the glass in our DFT code, 6 runs (111 atoms): 136 to 384 s each on 16 vCPUs (AMD EPYC, Intel Xeon).", "levels of the glass in our DFT code, once with HSE06 and twice with dielectric-dependent PBE0, 6 runs (111 atoms): 381 to 595 s each on 16 vCPUs (AMD EPYC, Intel Xeon).", "melt and quench of the insulator on the channel with PET-MAD, 10 runs (282 atoms): 1,130 to 2,326 s each on 16 vCPUs (AMD EPYC).", "r²SCAN relaxation of the stack in our DFT code, 10 runs (378 atoms): 210 to 433 s each on 16 vCPUs (AMD EPYC, Intel Xeon)."]}